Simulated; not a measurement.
{"formula": "Mg3MnO2(BO3)2", "space_group": "C2/m", "property": "Bader charges", "method": {"name": "r²SCAN+U (U = 1.7 eV on Mn), with Bader's analysis of the density", "program": "our DFT code", "known_error": "In our tests on over 100 crystals, our DFT code's and VASP's mean charges of an element differed by 0.01 e in the median, and by about 0.3 e at most, in perchlorates, where our DFT code's match a calculation with all the electrons."}, "notes": ["Sites are numbered by element in the order of the structure's list, and are given only where an element's atoms differ by 0.05 e or more.", "A Bader charge is not an oxidation state: in a salt it's usually smaller, and in an alloy it also counts how the atoms share the space.", "Our own script averages the atoms' charges, and gives any maximum of the density on a bond between two like atoms of a non-metal or metalloid to those atoms.", "The remaining notes are on the crystal's structure and ground state.", "In our tests on oxides, the gap in r²SCAN with a U missed measured ones by 0.5 eV on average, and was about as often too wide as too narrow.", "r²SCAN+U can choose the wrong magnetic order, or give one to a crystal that really has none."], "caution": "The crystal's structure or ground state is in some doubt; see the notes after the results.", "structure": {"cell": {"a": 16.804, "b": 3.001, "c": 5.189, "beta": 90.85}, "sites": [["Mg", "2a", 0, 0, 0], ["Mg", "4i", 0.1839, 0, 0.3351], ["Mn", "2d", 0, 0.5, 0.5], ["B", "4i", 0.352, 0, 0.1626], ["O", "4i", 0.0567, 0, 0.3537], ["O", "4i", 0.3088, 0, 0.3815], ["O", "4i", 0.3244, 0, 0.92], ["O", "4i", 0.4376, 0, 0.1851]], "relaxed_in": "r²SCAN+U (U = 1.7 eV on Mn)", "starting_structure": "a guess, made by putting other elements into another crystal's structure, and relaxing or resizing it with learned potentials"}, "values": {"mean_charges_e": {"Mg": 1.77, "Mn": 2.0, "B": 2.42, "O": -1.52}, "charges_of_unlike_sites_e": {"O1": -1.24, "O2": -1.68, "O3": -1.64, "O4": -1.51}, "mean_basin_volumes_Å3": {"Mg": 4.6, "Mn": 7.0, "B": 1.5, "O": 13.4}}, "ground_state": {"method": "r²SCAN+U", "program": "our DFT code", "energy_above_hull_meV_per_atom": 0, "magnetic_order": "ferromagnetic", "kind_of_order_is_decided_in_this_method": false}, "notes_on_the_results": {"notes": ["The remaining notes are on the crystal's structure and ground state.", "The magnetic order is undecided, since the lowest states are too close to rank with confidence.", "The gap depends on the order: in r²SCAN+U and on the same k-points, another state, with opposed spins and no net moment, has a gap that is 0.05 eV wider."]}, "run_times": {"this_property": ["Our DFT code, r²SCAN+U single point with Bader charges (14 atoms, 336 k-points, spin-polarised): 25 s on 16 vCPUs (AMD EPYC)."]}}